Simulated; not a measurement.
{"formula": "Cs3Dy2YS6", "space_group": "C2/m", "property": "effective masses", "method": {"name": "r²SCAN+rVV10 without spin–orbit coupling or phonons, as the bare bands' conductivity masses, averaged over each edge's carriers at 300 K", "program": "Our DFT code and BoltzTraP2 26.3.1", "known_error": "We have no test with 4f electrons in the core, and in our tests against HSE06 with spin–orbit coupling, r²SCAN's mean masses were 8% off for the electrons of 12 semiconductors and 13% off for the holes of nine, which were mostly too light."}, "notes": ["A carrier's mass is the harmonic mean over directions.", "The distance to the next band is the least at one k-point, among the states within 0.1 eV of the edge.", "Real 4f levels, which are left out, can lie within the gap, and then take the place of a band edge.", "Spin–orbit coupling splits a degenerate valence top, and can make the holes' density-of-states mass lighter.", "Coordinates of k are in the reciprocal axes of the conventional cell.", "The remaining notes are on the crystal's structure and ground state.", "Dy is calculated as trivalent, with its 4f electrons held in the core, so their moment and levels are left out. Its PAW file is pslibrary's, regenerated with an added f projector that was set by agreement with VASP.", "The gap in r²SCAN+rVV10 is usually too narrow, but the 4f levels that are left out, above all Pr's and Tb's, can really lie inside a wide gap, and make the real one narrower still."], "values": {"electron_mass_mₑ": 0.48, "electron_masses_by_direction_mₑ": {"along a": 0.44, "along b": 0.44, "normal to the ab plane": 0.56}, "electron_density_of_states_mass_mₑ": 1.2, "effective_density_of_conduction_states_at_300_K_per_cm3": 3.1e+19, "conduction_bottom_at": "zone-boundary point k = (0.5, 0.5, −0.5)", "distance_to_the_next_conduction_band_eV": 0.58, "hole_mass_mₑ": 0.99, "hole_masses_by_direction_mₑ": {"along b": 0.71, "along a": 0.71, "normal to the ab plane": 4.8}, "hole_density_of_states_mass_mₑ": 1.9, "effective_density_of_valence_states_at_300_K_per_cm3": 6.6e+19, "valence_top_at": "Γ", "distance_to_the_next_valence_band_eV": 0.0}, "structure": {"cell": {"a": 7.024, "b": 12.166, "c": 8.356, "beta": 106.28}, "sites": [["Cs", "2a", 0, 0, 0], ["Cs", "4g", 0, 0.3333, 0], ["Dy", "4h", 0, 0.1667, 0.5], ["Y", "2d", 0, 0.5, 0.5], ["S", "4i", 0.2271, 0, 0.6829], ["S", "8j", 0.2278, 0.3331, 0.6829]], "relaxed_in": "r²SCAN+rVV10", "starting_structure": "a calculated one from the Alexandria database"}, "ground_state": {"method": "r²SCAN+rVV10", "program": "our DFT code", "energy_above_hull_meV_per_atom": 3, "magnetic_order_without_4f_moments": "none"}, "notes_on_the_results": {"notes": ["Two bands meet at the valence top, to within 5 meV."]}, "run_times": {"this_property": ["Our DFT code, r²SCAN+rVV10 single point with band energies, 6 runs (12 atoms, 30 k-points): from 9 s (bands at 42 k-points) to 42 s (bands at 262 k-points) on 16 vCPUs (Intel Xeon), summing to 2.4 min.", "BoltzTraP2, band interpolation and Boltzmann transport (12 atoms, 6 bands, 612 irreducible k-points): 23 s on 4 vCPUs (AMD EPYC).", "Together these used 40 vCPU-minutes."]}}